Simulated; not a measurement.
{"material": "amorphous SiO₂/largely crystalline HfO₂ with an oxide layer of 75% Cs and 25% Pb", "family": "dipole layers between amorphous silica and largely crystalline hafnia", "design": {"dopant": "Cs", "codopant": "Pb", "share": 25}, "added_cations_1e14_per_cm2": {"Cs": 5.44, "Pb": 1.81}, "method": "Learned potentials made this structure. NEP89 quenched the two films, and PET-MAD relaxed them, and then, with every mass set to 25 u, melted the middle of the stack at 5000 K, held it at 3200 K for 4.5 ps, cooled it to 1400 K in 9 ps and then to 100 K, and relaxed it. r²SCAN at 500 eV (PAW, Γ point, dipole correction) then relaxed it for up to 12 steps, towards 0.12 eV/Å. Atoms tagged 0 stayed where the potentials put them, and those tagged 2 moved as one body. The undoped stacks' and crystalline oxides' values were calculated beforehand in the DFT code, with the same PAW files. A threshold shift is the vacuum step of a blank, which is the same stack with a layer of HfO₂, less this stack's.", "check_against_measurements": "This method missed its check: for six elements, differences between mean shifts were 0.32 V off, where 0.25 was allowed and predicting no change gives 0.44. That supports a large change's direction, and not its size. The other quantities are unchecked. No measured shift was compared for Cs. No measured shift was compared for Pb.", "limits": "There is no silicon channel, gate metal or fixed charge, and the layer was put at the interface by hand. The potentials have no explicit long-range electrostatics. PET-MAD's energies favour large dipoles more than r²SCAN's do, so it probably exaggerates differences between layers. The slab's free faces can set its gap. The melt's height is fixed by an assumed volume for each oxide, which the added thickness mostly repeats.", "note": "This is one small glass. Its step scatters from glass to glass by 0.6 to 1.2 V, depending on the layer, so only the mean of many is a prediction. A state's shares are as the DFT code divides it among the atoms, and another division would give other shares.", "zero_of_the_shifts": "The blank only adds HfO₂ to HfO₂, which should shift nothing, yet its vacuum step lies 0.26 ± 0.05 V from that of the stack with no layer, for an unknown cause. So the zero of these shifts is unsure by about that much, and those from the blank were mostly more negative than the measured ones.", "threshold_shift_of_all_cells_V": {"mean": -2.036, "standard_error": 0.105, "cells": 127, "mean_from_the_stack_with_no_layer": -1.767}, "r2SCAN": {"vacuum_step_hafnia_less_silica_eV": 1.906, "slab_gap_eV": 1.31, "highest_filled_state_shares": {"O": 0.76, "Si": 0.0, "Hf": 0.05, "Cs": 0.01, "Pb": 0.17}, "lowest_empty_state_shares": {"O": 0.55, "Si": 0.44, "Hf": 0.0, "Cs": 0.0, "Pb": 0.0}, "threshold_shift_V": -3.276, "largest_force_left_eV_per_angstrom": 0.223, "dopants": {"Cs": {"effective_coordination_number": 3.65, "oxygen_bond_angstrom": 2.971, "share_of_its_oxygens_on_Si": 0.26, "share_of_its_oxygens_on_Hf": 0.74}, "Pb": {"effective_coordination_number": 3.45, "oxygen_bond_angstrom": 2.269, "share_of_its_oxygens_on_Si": 0.0, "share_of_its_oxygens_on_Hf": 1.0}}, "Si_O_Si_bridges": 46, "oxygens_on_one_Si": 3, "O_O_bonds": 0}, "structure_from_the_learned_potentials": {"cell_angstrom": [10.5, 10.5, 30.0], "elements": "O O Si O O O O Si Si O O Si O O O Si O O Si Si Si O O Si O O O Si O O Si Si O O O O O Si Si O O O Si Si O O Si O O Si O O O O O O O O O Si O Si Si O O O O Si Si O O Si Hf O O O Hf Hf O O O Hf O Hf O Hf Hf O O Hf Hf O O O O Hf O O O O Hf Hf O Hf Hf O O O O O O O O O Hf Hf Hf Hf O O O O O Hf O O Hf O O O O Hf O O O Hf Hf O O O Hf O O O Cs O O Pb Pb O Cs O Cs Cs Cs O Cs", "tags": "1000101110101100011011011111001100111011010100010001010111100101000010001122121211112122222221222112121221121122111212221221111111121222112212211111111111111", "positions_angstrom": [[9.903, 3.137, 9.932], [0.514, 7.755, 7.85], [7.578, 5.099, 5.888], [5.448, 2.96, 7.242], [9.313, 0.812, 11.048], [6.96, 9.418, 5.671], [0.501, 7.169, 13.09], [9.724, 4.616, 10.631], [2.674, 0.493, 9.343], [1.35, 4.02, 5.304], [2.559, 8.999, 12.74], [0.034, 3.964, 6.288], [1.256, 1.197, 9.799], [5.192, 9.197, 12.362], [3.249, 5.728, 5.534], [6.077, 6.374, 8.142], [7.47, 6.648, 5.314], [1.207, 8.092, 10.772], [10.128, 1.507, 9.829], [3.808, 7.034, 6.298], [5.168, 3.124, 11.009], [8.217, 4.955, 11.066], [5.039, 7.69, 5.469], [9.156, 0.135, 12.571], [2.35, 5.911, 11.771], [6.264, 1.867, 10.331], [4.351, 2.442, 12.131], [6.819, 5.719, 11.072], [6.71, 7.757, 7.575], [0.316, 5.029, 7.48], [6.491, 0.506, 9.581], [3.738, 9.134, 11.606], [4.504, 6.445, 7.672], [2.979, 3.756, 7.375], [9.009, 1.104, 13.774], [3.476, 10.428, 10.656], [0.097, 4.66, 11.984], [4.164, 3.02, 8.199], [1.107, 5.632, 12.849], [0.034, 9.723, 12.658], [4.05, 3.232, 5.051], [10.041, 5.907, 9.693], [5.555, 2.891, 5.636], [1.012, 8.512, 12.344], [9.461, 0.794, 8.482], [3.743, 1.508, 8.608], [9.966, 0.881, 6.952], [6.62, 9.584, 10.272], [0.534, 10.145, 6.64], [2.902, 4.169, 5.784], [2.411, 9.718, 8.379], [6.204, 6.214, 9.696], [6.595, 4.036, 5.124], [5.894, 4.497, 11.62], [0.008, 2.388, 6.676], [7.896, 9.53, 12.504], [6.846, 7.18, 11.866], [2.076, 6.203, 9.136], [3.774, 7.787, 10.67], [0.559, 6.25, 8.49], [9.084, 4.483, 5.722], [6.673, 8.815, 11.77], [1.488, 8.949, 7.294], [4.521, 3.71, 9.618], [8.576, 0.774, 6.142], [6.12, 1.372, 5.461], [6.996, 5.216, 7.423], [7.029, 0.372, 6.397], [2.383, 6.943, 10.524], [2.605, 8.134, 6.408], [6.599, 0.377, 8.021], [6.583, 7.89, 5.95], [1.618, 8.952, 19.546], [2.884, 8.983, 21.31], [6.554, 5.494, 24.941], [1.634, 0.246, 23.135], [4.069, 4.964, 17.282], [2.746, 8.992, 23.417], [3.938, 6.92, 16.432], [9.411, 3.744, 22.936], [0.202, 8.864, 21.073], [4.331, 3.827, 20.836], [6.026, 0.551, 19.983], [9.542, 3.918, 20.703], [4.111, 1.996, 24.905], [1.63, 5.458, 19.542], [0.159, 0.242, 24.522], [4.164, 0.246, 22.941], [9.36, 1.995, 24.896], [2.748, 1.995, 23.426], [7.995, 5.493, 23.413], [9.358, 5.498, 24.892], [6.555, 8.988, 24.941], [3.421, 1.983, 21.192], [1.302, 1.994, 24.949], [5.41, 0.24, 24.526], [4.162, 3.742, 22.942], [8.18, 9.006, 21.276], [0.425, 7.233, 19.111], [6.881, 3.741, 23.134], [4.3, 7.246, 20.849], [5.409, 7.24, 24.519], [5.474, 8.895, 21.092], [5.409, 3.742, 24.527], [7.997, 1.992, 23.418], [0.209, 5.613, 21.061], [2.92, 5.481, 21.282], [1.632, 3.744, 23.135], [3.45, 4.22, 19.084], [5.466, 5.62, 21.004], [9.409, 7.242, 22.93], [6.882, 0.242, 23.131], [6.077, 3.42, 20.063], [3.513, 9.996, 19.102], [4.196, 8.432, 17.823], [0.157, 3.743, 24.524], [6.832, 9.051, 19.514], [2.745, 5.495, 23.419], [1.301, 5.496, 24.943], [9.413, 0.247, 22.934], [8.188, 5.509, 21.298], [4.16, 7.241, 22.935], [6.554, 1.99, 24.945], [4.306, 0.126, 20.829], [8.413, 10.282, 19.044], [8.77, 1.985, 21.026], [9.542, 0.061, 20.671], [6.017, 5.046, 17.728], [8.434, 4.248, 19.075], [2.142, 8.907, 17.374], [4.072, 3.618, 15.964], [0.156, 7.243, 24.516], [8.033, 7.264, 19.289], [1.628, 7.244, 23.124], [4.112, 8.991, 24.891], [7.995, 8.992, 23.411], [6.855, 5.504, 19.488], [3.01, 7.247, 19.278], [6.879, 7.242, 23.124], [1.303, 8.99, 24.941], [9.518, 7.235, 20.743], [9.361, 8.994, 24.886], [4.11, 5.496, 24.896], [5.478, 7.363, 19.092], [5.882, 1.565, 14.81], [1.545, 4.966, 14.179], [1.879, 5.364, 17.461], [7.156, 2.022, 18.784], [1.612, 7.102, 16.19], [0.621, 3.699, 19.494], [9.526, 4.572, 16.558], [0.595, 0.186, 19.392], [9.38, 9.668, 16.534], [2.155, 1.857, 17.778], [1.794, 2.146, 13.488], [5.912, 9.419, 17.628], [4.511, 5.688, 13.885]]}, "structure_after_r2SCAN": {"cell_angstrom": [10.5, 10.5, 30.0], "elements": "O O Si O O O O Si Si O O Si O O O Si O O Si Si Si O O Si O O O Si O O Si Si O O O O O Si Si O O O Si Si O O Si O O Si O O O O O O O O O Si O Si Si O O O O Si Si O O Si Hf O O O Hf Hf O O O Hf O Hf O Hf Hf O O Hf Hf O O O O Hf O O O O Hf Hf O Hf Hf O O O O O O O O O Hf Hf Hf Hf O O O O O Hf O O Hf O O O O Hf O O O Hf Hf O O O Hf O O O Cs O O Pb Pb O Cs O Cs Cs Cs O Cs", "tags": "1000101110101100011011011111001100111011010100010001010111100101000010001122121211112122222221222112121221121122111212221221111111121222112212211111111111111", "positions_angstrom": [[9.865, 3.106, 9.941], [0.514, 7.755, 7.85], [7.578, 5.099, 5.888], [5.448, 2.96, 7.242], [9.415, 0.713, 11.077], [6.96, 9.418, 5.671], [0.795, 6.952, 13.241], [9.749, 4.6, 10.656], [2.685, 0.492, 9.358], [1.35, 4.02, 5.304], [2.592, 8.952, 12.711], [0.034, 3.964, 6.288], [1.27, 1.211, 9.75], [5.198, 9.17, 12.319], [3.249, 5.728, 5.534], [6.077, 6.374, 8.142], [7.47, 6.648, 5.314], [1.207, 7.891, 10.85], [10.143, 1.48, 9.864], [3.808, 7.034, 6.298], [5.146, 3.148, 10.984], [8.256, 4.964, 11.132], [5.039, 7.69, 5.469], [9.238, 0.033, 12.618], [2.548, 5.763, 11.722], [6.262, 1.892, 10.293], [4.268, 2.456, 12.041], [6.845, 5.714, 11.09], [6.71, 7.757, 7.575], [0.316, 5.029, 7.48], [6.514, 0.515, 9.594], [3.751, 9.09, 11.576], [4.504, 6.445, 7.672], [2.979, 3.756, 7.375], [9.149, 1.014, 13.809], [3.493, 10.397, 10.636], [0.215, 4.655, 11.924], [4.164, 3.02, 8.199], [1.354, 5.416, 12.846], [-0.008, 9.455, 12.682], [4.05, 3.232, 5.051], [10.018, 5.867, 9.652], [5.555, 2.891, 5.636], [1.073, 8.324, 12.431], [9.461, 0.794, 8.482], [3.743, 1.508, 8.608], [9.966, 0.881, 6.952], [6.652, 9.591, 10.266], [0.534, 10.145, 6.64], [2.902, 4.169, 5.784], [2.411, 9.718, 8.379], [6.266, 6.19, 9.679], [6.595, 4.036, 5.124], [5.899, 4.494, 11.586], [0.008, 2.388, 6.676], [7.89, 9.534, 12.518], [6.874, 7.182, 11.85], [2.08, 6.173, 9.104], [3.779, 7.777, 10.591], [0.559, 6.25, 8.49], [9.084, 4.483, 5.722], [6.691, 8.813, 11.773], [1.488, 8.949, 7.294], [4.538, 3.752, 9.576], [8.576, 0.774, 6.142], [6.12, 1.372, 5.461], [6.996, 5.216, 7.423], [7.029, 0.372, 6.397], [2.443, 6.841, 10.531], [2.605, 8.134, 6.408], [6.599, 0.377, 8.021], [6.583, 7.89, 5.95], [2.101, 7.909, 20.11], [3.364, 7.94, 21.847], [7.018, 4.44, 25.493], [2.099, -0.808, 23.687], [4.526, 3.987, 17.775], [3.21, 7.939, 23.969], [4.432, 5.933, 16.948], [9.876, 2.691, 23.489], [0.692, 7.793, 21.632], [4.796, 2.79, 21.371], [6.53, -0.515, 20.565], [10.034, 2.899, 21.25], [4.576, 0.942, 25.457], [2.115, 4.442, 20.074], [0.624, -0.811, 25.074], [4.629, -0.807, 23.493], [9.824, 0.942, 25.448], [3.213, 0.942, 23.978], [8.46, 4.44, 23.965], [9.823, 4.445, 25.444], [7.02, 7.935, 25.494], [3.919, 0.935, 21.697], [1.767, 0.94, 25.501], [5.875, -0.813, 25.078], [4.626, 2.689, 23.494], [8.664, 7.937, 21.833], [0.889, 6.205, 19.64], [7.345, 2.688, 23.686], [4.769, 6.194, 21.424], [5.873, 6.187, 25.072], [5.952, 7.84, 21.707], [5.874, 2.688, 25.079], [8.462, 0.939, 23.971], [0.711, 4.576, 21.6], [3.396, 4.429, 21.806], [2.096, 2.69, 23.688], [3.928, 3.201, 19.58], [5.946, 4.573, 21.546], [9.874, 6.189, 23.482], [7.346, -0.811, 23.684], [6.535, 2.389, 20.562], [4.037, 8.941, 19.652], [4.716, 7.413, 18.392], [0.621, 2.69, 25.077], [7.307, 8.002, 20.163], [3.21, 4.442, 23.971], [1.766, 4.443, 25.495], [9.878, -0.806, 23.486], [8.667, 4.465, 21.828], [4.624, 6.188, 23.487], [7.019, 0.936, 25.498], [4.794, -0.922, 21.406], [8.945, 9.177, 19.631], [9.233, 0.948, 21.489], [10.059, -1.0, 21.254], [6.468, 4.021, 18.227], [8.93, 3.244, 19.615], [2.632, 7.887, 17.929], [4.458, 2.78, 16.296], [0.621, 6.19, 25.069], [8.518, 6.221, 19.812], [2.093, 6.19, 23.677], [4.576, 7.938, 25.444], [8.46, 7.939, 23.963], [7.316, 4.454, 20.023], [3.495, 6.202, 19.815], [7.344, 6.189, 23.676], [1.768, 7.937, 25.494], [9.99, 6.183, 21.302], [9.825, 7.941, 25.439], [4.574, 4.443, 25.449], [5.965, 6.352, 19.673], [6.636, 0.994, 15.7], [1.841, 4.575, 14.053], [2.352, 4.39, 17.946], [7.759, 0.942, 19.452], [2.106, 6.173, 16.711], [1.086, 2.687, 19.981], [10.258, 3.198, 17.23], [1.147, -0.814, 20.045], [9.309, 7.697, 17.303], [2.674, 0.762, 18.387], [2.382, 1.76, 14.172], [6.448, 8.353, 18.158], [4.786, 4.945, 14.245]]}, "run_times": ["melt and quench of 2 cells with the learned potential PET-MAD, 64 runs (157 atoms): 2,016 to 4,639 s each on 4 vCPUs (AMD EPYC, Intel Xeon).", "r²SCAN relaxation, 127 runs (157 atoms): 111 to 1,214 s each on 16 vCPUs (AMD EPYC, Intel Xeon).", "HSE06 single point, 4 runs (157 atoms): 427 to 659 s each on 16 vCPUs (AMD EPYC)."]}